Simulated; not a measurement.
{"formula": "LaNi2Al3", "space_group": "Cmcm", "property": "phonon-limited electrical resistivity", "method": {"name": "Harmonic phonons and their coupling to the electrons by linear response in r²SCAN, without spin–orbit coupling, and then the Boltzmann equation, whose result our own script scales to the converged plasma energy", "program": "dft", "known_error": "In our tests it gave 0.35 to 1.6 times the measured resistivities of 37 compounds, and typically 0.85 times."}, "notes": ["The mesh of phonons stands for a supercell 13 Å wide. The electrons' smearing of 0.4 eV, with which the phonons were calculated, can hide a weak charge-density wave. For the sums over the Fermi surface, the phonons and their coupling were interpolated onto a much denser mesh.", "The resistivity that is given without an axis is the inverse of the conductivity's mean over directions, the mean free path is a mean too, and the plasma energy a root mean square.", "In our tests on 20 superconductors, λ in r²SCAN was typically 1.5 times the value inferred from experiment."], "caution": "The crystal's structure or ground state is in some doubt; see the notes after the results.", "structure": {"cell": {"a": 10.213, "b": 7.765, "c": 5.098}, "sites": [["La", "4c", 0, 0.1499, 0.25], ["Ni", "8e", 0.3014, 0, 0], ["Al", "4c", 0, 0.5623, 0.25], ["Al", "8g", 0.1993, 0.7772, 0.25]], "relaxed_in": "r²SCAN", "starting_structure": "a measured one from the Crystallography Open Database"}, "values": {"resistivity_300K_microohm_cm": 23, "resistivity_by_axis_300K_microohm_cm": {"a": 17, "b": 26, "c": 31}, "resistivity_rise_300K_percent_per_K": 0.37, "resistivity_77K_microohm_cm": 3.4, "resistivity_of_8nm_wire_along_best_of_three_axes_300K_microohm_cm": 33, "current_weighted_mean_free_path_300K_nm": 9.3, "drude_lifetime_300K_fs": 19, "electronic_thermal_conductivity_by_wiedemann_franz_300K_W_per_m_K": 32, "plasma_energy_eV": 3.3, "plasma_energy_by_axis_eV": {"a": 3.8, "b": 3.2, "c": 3.0}, "root_mean_square_fermi_speed_1e6_m_per_s": 0.41, "states_of_both_spins_at_fermi_level_per_eV_per_atom": 0.43, "electron_phonon_coupling_lambda": 0.22, "transport_electron_phonon_coupling": 0.24, "phonon_energy_below_which_half_of_the_transport_coupling_lies_meV": 16, "phonon_energy_below_which_half_of_the_resistivity_at_77K_lies_meV": 12}, "ground_state": {"method": "r²SCAN", "program": "dft", "energy_above_hull_meV_per_atom": 0, "magnetic_order": "none"}, "notes_on_the_results": {"notes": ["In μΩ cm, the resistivity is 1207 times the transport coupling, λ_tr, over the square of the plasma energy in eV, times 0.94 for how fully 300 K excites the phonons, and times 0.96 for the rest: the current favours the states that scatter least, and the bands change within kT of the Fermi level. The rise with temperature and the value at 77 K are by Ziman's formula, which at 77 K lay 10 to 80% above the full Boltzmann equation in our tests.", "The wire is a square one along a, the best of three directions at right angles, whose walls scatter every electron diffusely. Wires in other directions may differ: in our two tests on cubic metals, they gave up to 7% more in NiAl, and about twice as much in ReO₃.", "The mean free path isn't scaled to the converged plasma energy, and its convergence with the mesh for the Fermi surface wasn't checked. With an eighth of the points on the mesh for the Fermi surface, the resistivity comes out 2% higher, and changes by up to 2% along single directions, and the wire's differs by 8%. The full mesh's density of states is within 3% of the converged one. The phonons' own mesh wasn't refined. At q = (0.5, 0.5, 0) and q = (0.5, 0.5, 0.5) in the reciprocal axes of the cell that is given, where a distortion would double the primitive cell, the phonons are merely interpolated, so an instability there could be missed.", "The remaining notes are on the crystal's structure and ground state.", "Learned potentials relaxed some other structures of this formula and put them higher, and DFT didn't calculate them, so one may still be lower."]}, "run_times": {"this_property": ["r²SCAN single point, 2 runs (12 atoms): 11 s (54 k-points) and 14 s (480 k-points) on 4 vCPUs.", "r²SCAN relaxation (12 atoms, 192 k-points, 3 steps): 15 s on 4 vCPUs (Intel Xeon 6975P-C).", "r²SCAN DFPT electron–phonon coupling with its ground state, Boltzmann resistivity and Eliashberg equations (12 atoms, 216 k-points, 8-point q-mesh, 4,096-point fine k- and q-mesh): 1.8 h on 60 vCPUs (Intel Xeon).", "Together these used 107 vCPU-hours."]}}